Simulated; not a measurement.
{"formula": "Sc3Hf3FeTe2", "space_group": "Amm2", "property": "relaxed structure and formation energy", "method": {"name": "r²SCAN", "program": "dft", "known_error": "On magnetic metals in our tests, it missed measured formation enthalpies by 0.08 eV per atom and volumes by 2% on average. Its competing phases and elements may have used any of our builds. Put on one zero, their energies agreed within 0.13 meV per atom in nine of ten, but about one magnetic run in fifty ended in another state."}, "notes": ["A learned potential took the relaxation's first steps, and DFT finished it. No distortion of lower symmetry was looked for, except any that an order of spins or orbitals brings, so the crystal may be unstable against one.", "The values with spin–orbit coupling rest on a further run, with no atom moved and the spins started along c. All the others leave it out.", "The hull is built from a list of measured and predicted phases of these elements, in the same method. Most of those were relaxed by a learned potential and then loosely by DFT, which in a few left the potential's cell as it was.", "In our tests the cohesive energies of 22 transition metals missed by 0.4 eV per atom on average, and a compound carries its elements' errors in proportion.", "The states at the Fermi level are averaged over about 0.1 eV.", "A label such as Sc1 counts that element's sites, in the structure's order.", "Our list of phases has no other structure of this formula, so none was compared.", "r²SCAN can give a metal moments that are too large, or that the real one lacks, and can choose the wrong order."], "caution": "Some of these results are doubtful; see the notes after them.", "structure": {"cell": {"a": 3.684, "b": 13.522, "c": 7.676}, "sites": [["Sc", "2a", 0, 0, 0], ["Sc", "4d", 0, 0.1979, 0.4075], ["Hf", "2b", 0.5, 0, 0.3723], ["Hf", "4e", 0.5, 0.1183, 0.7189], ["Fe", "2a", 0, 0, 0.6197], ["Te", "4e", 0.5, 0.1663, 0.1046]], "relaxed_in": "r²SCAN", "before_relaxation": {"source": "a calculated one from the Open Quantum Materials Database", "space_group": "P-62m", "cell": {"a": 7.78, "c": 3.619}, "sites": [["Sc", "3f", 0.3961, 0, 0], ["Hf", "3g", 0.7653, 0, 0.5], ["Fe", "1a", 0, 0, 0], ["Te", "2d", "1/3", "2/3", 0.5]]}}, "values": {"formation_energy_eV_per_atom": -0.58, "energy_above_hull_meV_per_atom": 69, "cohesive_energy_eV_per_atom": 5.07, "band_gap_eV": 0.0, "states_at_fermi_level_per_eV_per_atom": 0.71, "unenhanced_sommerfeld_coefficient_mJ_per_K2_per_mol_of_atoms": 1.68, "density_g_per_cm3": 8.52, "volume_Å3_per_atom": 21.24, "magnetic_order": "ferromagnetic", "kind_of_order_is_decided_in_this_method": false, "net_moment_μB_per_formula_unit": 1.32, "formation_energy_with_spin_orbit_eV_per_atom": -0.577, "band_gap_with_spin_orbit_eV": 0.0, "states_at_fermi_level_with_spin_orbit_per_eV_per_atom": 0.74, "dimensions_of_bonding": 3, "is_polar": true, "nearest_neighbours_Å": {"Hf–Fe": 2.56, "Sc–Fe": 2.92, "Sc–Te": 3.0}, "neighbours": {"Sc1": "1 Fe at 2.92 Å, 4 Te at 3.02 Å, 6 Hf (4 at 3.26 and 2 at 3.40 Å) and 2 Sc at 3.68 Å", "Sc2": "4 Te (2 at 3.00 and 2 at 3.01 Å), 1 Fe at 3.13 Å, 6 Hf (2 at 3.20, 2 at 3.26 and 2 at 3.42 Å) and 2 Sc at 3.68 Å", "Hf1": "2 Fe at 2.65 Å (88° apart), 2 Te at 3.05 Å, 4 Hf (2 at 3.10 and 2 at 3.68 Å) and 6 Sc (4 at 3.26 and 2 at 3.40 Å)", "Hf2": "2 Fe at 2.56 Å (92° apart), 2 Te at 3.03 and 3.04 Å, 4 Hf (1 at 3.10, 1 at 3.20 and 2 at 3.68 Å) and 6 Sc (2 at 3.20, 2 at 3.26 and 2 at 3.42 Å)", "Fe": "6 Hf (4 at 2.56 and 2 at 2.65 Å) and 3 Sc (1 at 2.92 and 2 at 3.13 Å)", "Te": "6 Sc (2 at 3.00, 2 at 3.01 and 2 at 3.02 Å) and 3 Hf (1 at 3.03, 1 at 3.04 and 1 at 3.05 Å)"}, "shortest_distances_of_other_pairs_Å": {"Fe–Fe": 3.68}, "lowest_mixture_of_other_formulas": [{"formula": "Sc2Te", "space_group": "Pnma", "share_of_atoms": 0.333, "formation_energy_eV_per_atom": -0.924, "structure_is_from": "the Materials Project"}, {"formula": "Hf", "share_of_atoms": 0.278}, {"formula": "ScTe", "space_group": "P6_3/mmc", "share_of_atoms": 0.222, "formation_energy_eV_per_atom": -1.342, "structure_is_from": "the Materials Project"}, {"formula": "HfFe2", "space_group": "Fd-3m", "share_of_atoms": 0.167, "formation_energy_eV_per_atom": -0.256, "structure_is_from": "the Materials Project"}], "energy_above_that_mixture_meV_per_atom": 69}, "notes_on_the_results": {"notes": ["The crystal's relaxation began in space group P-62m with 9 atoms in the primitive cell, and didn't keep that symmetry.", "Through its 4 Te, each Sc shares edges with 6 Sc, and corners with 8 Sc (Sc–Te–Sc 133 to 134°). That count leaves out Hf and Fe.", "The formation energy is relative to hcp Sc (ferromagnetic in r²SCAN, unlike the real metal; the moments lower that metal by about 40 meV per Sc atom), hcp Hf, ferromagnetic bcc Fe and trigonal Te.", "The magnetic order is undecided, since the lowest states are too close to rank with confidence."]}, "run_times": {"relaxation_and_ground_state": ["The learned potential PET-OMat, first guess at the structure, which DFT may not use (9 atoms): 7 s on 4 vCPUs (Intel Xeon).", "r²SCAN single point, 11 runs (9 atoms): from 19 s (275 k-points, light settings) to 90 s (637 k-points, spin-polarised) on 4 vCPUs (AMD EPYC), summing to 8.9 min.", "r²SCAN single point, 12 runs (spin-polarised): from 22 s (18 atoms, 5×5×5 k-mesh, light settings) to 3.3 min (36 atoms, 144 k-points, light settings) on 16 vCPUs (AMD EPYC), summing to 13 min.", "r²SCAN relaxation, 5 runs (spin-polarised): from 32 s (9 atoms, 637 k-points, 5 steps) to 3.5 min (36 atoms, 75 k-points, 8 steps) on 16 vCPUs (AMD EPYC), summing to 7.0 min.", "r²SCAN single point with band energies (9 atoms, 480 k-points, bands at 202 k-points, spin-polarised): 64 s on 16 vCPUs (AMD EPYC).", "r²SCAN single point with density of states (9 atoms, 128 k-points, 1,024-point k-mesh for the density of states, spin-polarised): 28 s on 16 vCPUs (AMD EPYC).", "r²SCAN+SOC single point with density of states (9 atoms, 128 k-points, 1,024-point k-mesh for the density of states): 1.9 min on 16 vCPUs (AMD EPYC).", "Together these used 6.9 vCPU-hours."]}}